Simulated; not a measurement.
{"formula": "Rb2YNp3O12", "space_group": "P-1", "property": "magnetic ground state among collinear orders", "method": {"name": "r²SCAN+U (U = 1 eV on Np)", "program": "dft", "known_error": "Our tests don't give its error for the magnetic order of a compound of Np or Pu, and it can choose the wrong order, or give one to a crystal that really has none."}, "notes": ["The moments are spins alone, and a site's is that within a sphere whose radius is about 0.4 of its atom's shortest bond.", "A label such as Np2 counts that element's sites, in the structure's order.", "The values with spin–orbit coupling rest on a further run, with no atom moved and the spins started along c. All the others leave it out. A small change in an actinide's spin doesn't show that the coupling matters little.", "The moments on neptunium are the spins alone, without the orbital moment, which opposes the spin and is usually as large or larger. The real moments on neptunium, and their order, may be quite different, or they may vanish.", "With spin–orbit coupling a gap in r²SCAN+U is usually too narrow, so it needn't be nearer the real one than the gap without.", "With a U, an order of the f orbitals can distort a crystal far more than it really does."], "caution": "Some of these results are doubtful; see the notes after them.", "structure": {"cell": {"a": 7.692, "b": 7.767, "c": 7.786, "alpha": 61.62, "beta": 62.35, "gamma": 61.89}, "sites": [["Rb", "2i", 0.4746, 0.344, 0.336], ["Y", "1a", 0, 0, 0], ["Np", "1b", 0, 0, 0.5], ["Np", "1c", 0, 0.5, 0], ["Np", "1d", 0.5, 0, 0], ["O", "2i", 0.07, 0.7073, 0.6654], ["O", "2i", 0.0797, 0.6635, 0.0565], ["O", "2i", 0.0837, 0.0507, 0.6642], ["O", "2i", 0.3011, 0.3253, 0.9243], ["O", "2i", 0.3169, 0.9341, 0.3035], ["O", "2i", 0.3392, 0.9253, 0.9321]], "relaxed_in": "r²SCAN+U (U = 1 eV on Np)", "starting_structure": "a calculated one from the Alexandria database"}, "values": {"magnetic_order": "ferrimagnetic", "kind_of_order_is_decided_in_this_method": true, "net_moment_μB_per_formula_unit": 0.0, "site_moments_μB": {"Np2": 0.96, "Np3": -0.97, "O5": 0.04, "O2": -0.05, "O6": 0.05}, "with_spin_orbit": {"sizes_of_spin_moments_μB": {"Np": {"from": 0.0, "to": 0.9}}}, "without_it_on_the_same_k_points": {"sizes_of_spin_moments_μB": {"Np": {"from": 0.0, "to": 0.97}}}, "list_of_orders": [{"order": "spins opposed in all of the Np2–Np3 pairs at 3.98 Å, none at 6.63 Å and all at 6.93 Å", "energy_meV_per_magnetic_atom": -0.1}, {"order": "the ground state's order (spins opposed in all of the Np2–Np3 pairs at 3.98 Å, all at 6.63 Å and all at 6.93 Å)", "energy_meV_per_magnetic_atom": 0}, {"order": "spins opposed in all of the Np2–Np3 pairs at 3.98 Å, none at 6.63 Å and none at 6.93 Å", "energy_meV_per_magnetic_atom": 0.1}, {"order": "spins opposed in all of the Np2–Np3 pairs at 3.98 Å, all at 6.63 Å and none at 6.93 Å", "energy_meV_per_magnetic_atom": 0.2}]}, "ground_state": {"method": "r²SCAN+U", "program": "dft", "energy_above_hull_meV_per_atom": 62}, "notes_on_the_results": {"notes": ["By their coarse meshes of k-points, the list's energies can be several meV off.", "The crystal's relaxation moved far from the starting structure.", "The crystal's relaxation began in space group R-3m with 18 atoms in the primitive cell, and didn't keep that symmetry.", "Its opposed Np moments are equal, as in an antiferromagnet, and it counts as ferrimagnetic only because no symmetry relates their sites. Spins are opposed in all of the Np2–Np3 pairs at 3.98 Å. The pairs that O bridges at over 140° are Np–O–Np at 3.98 Å (140°), all opposed.", "No state is clearly lower than this one, of those found from ten collinear starts. The list's distances and energies, per magnetic atom, are from rougher runs with fewer k-points, on the structure relaxed from parallel spins. With the two compared states relaxed and with the full k-points, the lowest of them lies 0.1 meV per magnetic atom below this state, which is too little to count. Some spins of a parallel start turned over by themselves, so there is no relaxed parallel state to compare with. The list leaves out further states, from +2.7 up. The atoms that count as magnetic here are 2/3 of the Np.", "The electrons with a U may settle in several states, and this is the lowest that a search found in this cell. The orbitals with a U have less symmetry than the starting structure, and the atoms were free to follow."]}}